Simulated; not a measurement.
{"formula": "Ti3IrO", "space_group": "I4/mcm", "property": "relaxed structure and formation energy", "method": {"name": "r²SCAN", "program": "dft", "known_error": "On compounds other than oxides and halides in our tests, it missed measured formation enthalpies by 0.06 eV per atom and volumes by 1.6% on average. Its competing phases and elements may have used one too. Put on one zero, their energies agreed within 0.13 meV per atom in nine of ten, but about one magnetic run in fifty ended in another state."}, "notes": ["A learned potential took the relaxation's first steps, and DFT finished it. No distortion of lower symmetry was looked for, except any that an order of spins or orbitals brings, so the crystal may be unstable against one.", "The values with spin–orbit coupling rest on a further run, with no atom moved and the spins started along c. All the others leave it out.", "The hull is built from a list of measured and predicted phases of these elements, in the same method. Most of those were relaxed by a learned potential and then loosely by DFT, which in a few left the potential's cell as it was.", "In our tests the cohesive energies of 22 transition metals missed by 0.4 eV per atom on average, and a compound carries its elements' errors in proportion.", "The states at the Fermi level are averaged over about 0.1 eV.", "A label such as Ti1 counts that element's sites, in the structure's order.", "The formation energy is relative to ω-Ti (lower in r²SCAN than its usual form), fcc Ir and O₂ molecules."], "caution": "Some of these results are doubtful; see the notes after them.", "values": {"formation_energy_eV_per_atom": -1.594, "energy_above_hull_meV_per_atom": 6, "cohesive_energy_eV_per_atom": 6.4, "band_gap_eV": 0.0, "states_at_fermi_level_per_eV_per_atom": 0.54, "unenhanced_sommerfeld_coefficient_mJ_per_K2_per_mol_of_atoms": 1.28, "density_g_per_cm3": 8.7, "volume_Å3_per_atom": 13.44, "magnetic_order": "antiferromagnetic", "kind_of_order_is_decided_in_this_method": false, "net_moment_μB_per_formula_unit": 0.0, "formation_energy_with_spin_orbit_eV_per_atom": -1.596, "band_gap_with_spin_orbit_eV": 0.0, "states_at_fermi_level_with_spin_orbit_per_eV_per_atom": 0.56, "dimensions_of_bonding": 3, "is_polar": false, "nearest_neighbours_Å": {"Ti–O": 2.05, "Ti–Ir": 2.61}, "neighbours": {"Ti1": "2 O at 2.08 Å (180° apart), 4 Ir at 2.84 Å and 8 Ti at 2.92 Å", "Ti2": "2 O at 2.05 Å (156° apart), 4 Ir (2 at 2.61 and 2 at 3.20 Å) and 9 Ti (4 at 2.90, 4 at 2.92 and 1 at 3.16 Å)", "Ir": "12 Ti (4 at 2.61, 4 at 2.84 and 4 at 3.20 Å)", "O": "6 Ti (4 at 2.05 and 2 at 2.08 Å) [OTi₆ octahedron]"}, "lowest_mixture_of_other_formulas": [{"formula": "Ti4Ir2O", "space_group": "Fd-3m", "share_of_atoms": 0.7, "formation_energy_eV_per_atom": -1.434, "structure_is_by_analogy": true}, {"formula": "Ti2O", "space_group": "Pnnm", "share_of_atoms": 0.3, "formation_energy_eV_per_atom": -1.986, "structure_is_by_analogy": true}], "energy_above_that_mixture_meV_per_atom": 6}, "structure": {"cell": {"a": 5.68, "c": 8.329}, "sites": [["Ti", "4a", 0, 0, 0.25], ["Ti", "8h", 0.1969, 0.6969, 0], ["Ir", "4b", 0, 0.5, 0.25], ["O", "4c", 0, 0, 0]], "relaxed_in": "r²SCAN", "before_relaxation": {"source": "a calculated one from the Open Quantum Materials Database", "space_group": "I4/mcm", "cell": {"a": 5.689, "c": 8.358}, "sites": [["Ti", "4a", 0, 0, 0.25], ["Ti", "8h", 0.1961, 0.6961, 0], ["Ir", "4b", 0, 0.5, 0.25], ["O", "4c", 0, 0, 0]]}}, "notes_on_the_results": {"notes": ["Another structure of this formula, one from OQMD in space group Cmcm, lies 6 meV per atom below the crystal. That structure has a formation energy of −1.600 eV per atom and 13.4 Å³ per atom, and is listed with 10 atoms in its primitive cell. On its own mesh of k-points, that structure's gap is zero in r²SCAN.", "The magnetic order is undecided, since the lowest states are too close to rank with confidence. Only some starts reach its moments, and DFT often gives such a metal moments that the real one lacks, so this one's may not be real."]}, "run_times": {"relaxation_and_ground_state": ["The learned potential PET-MAD, first guess at the structure, which DFT may not use (10 atoms): 10 s on 4 vCPUs (Intel Xeon).", "r²SCAN single point, 10 runs: from 7 s (10 atoms, 6×6×6 k-mesh, light settings) to 35 s (20 atoms, 108 k-points, spin-polarised, light settings) on 4 vCPUs (AMD EPYC), summing to 2.9 min.", "r²SCAN single point, 4 runs (20 atoms, spin-polarised): from 14 s to 34 s (both of those: 108 k-points, light settings) on 16 vCPUs (AMD EPYC), summing to 93 s.", "r²SCAN relaxation, 3 runs (10 atoms): from 12 s (9×9×9 k-mesh, 4 steps) to 15 s (7×7×7 k-mesh, spin-polarised, 6 steps) on 16 vCPUs (AMD EPYC), summing to 41 s.", "r²SCAN single point with band energies (20 atoms, 360 k-points, bands at 144 k-points, spin-polarised): 97 s on 16 vCPUs (AMD EPYC).", "r²SCAN single point with density of states (20 atoms, 64 k-points, 512-point k-mesh for the density of states, spin-polarised): 21 s on 16 vCPUs (AMD EPYC).", "r²SCAN+SOC single point with density of states (20 atoms, 64 k-points, 512-point k-mesh for the density of states): 7.7 min on 16 vCPUs (AMD EPYC).", "Together these used 3.4 vCPU-hours."]}}